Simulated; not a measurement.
{"formula": "Ag2SnSe2", "space_group": "C2/c", "property": "orbital make-up of the electronic states", "method": {"name": "r²SCAN+rVV10, with Löwdin's projections of the states", "program": "our DFT code", "known_error": "In our tests on 61 crystals, our DFT code and VASP agreed within 0.05 eV on a centre and 1 point on a share nine times in ten, but another choice of orbitals often changes a share by 10 to 60% of itself, and typically moves a centre by 0.1 eV, or by 0.3 for an early metal's d and 0.7 for a metal's p."}, "notes": ["Our DFT code projects the states on free atoms' orbitals, made orthogonal by Löwdin's method, and our own script averages over energy, so counts and shares are approximate.", "A shell's centre is the mean energy of the middle 80% of its filled states, over all its element's atoms, and its marks are the means around their 10% and 90% points. Its count includes its share of the bonds, so a formally empty shell has one too.", "Energies are from the Fermi level, and states are counted down to −12 eV, or −17 for Sn 5s, Sn 5p and Se 4p. A shell may have gaps between its marks, so its centre is a mean and needn't be a level. Weight in a distant band can pull a mark far out, and the centre too.", "Densities of states are of both spins, and are converged to about 5%, except beside narrow peaks and in dips. Those at the Fermi level are averaged over about 0.1 eV, so beside a steep edge they take in its tail.", "The rest of the states lies in shells that aren't named, such as most elements' outer s, or in no orbital, as between the atoms. Most metals' empty p shells aren't projected on, so their neighbours' counts and shares take in part of that weight.", "These states are calculated without spin–orbit coupling, which would split Se 4p and Sn 5p.", "The remaining notes are on the crystal's structure and ground state.", "r²SCAN+rVV10 puts Cu's and Ag's filled d levels too high, so such a compound's gap is typically 0.6 to 1.1 eV too narrow, and can close."], "values": {"filled_shells": {"Ag 4d": {"electrons_per_atom": 9.8, "centre_eV": -4.76, "lower_mark_eV": -5.9, "upper_mark_eV": -3.2}, "Sn 5s": {"electrons_per_atom": 1.9, "centre_eV": -6.44, "lower_mark_eV": -9.0, "upper_mark_eV": -1.3}, "Sn 5p": {"electrons_per_atom": 1.8, "centre_eV": null, "lower_mark_eV": null, "upper_mark_eV": -1.6}, "Se 4p": {"electrons_per_atom": 4.7, "centre_eV": -3.16, "lower_mark_eV": -6.3, "upper_mark_eV": -1.1}}, "states_at_the_fermi_level_per_eV_per_atom": 0.022, "mean_states_per_eV_per_atom_in_ranges_from_the_fermi_level": {"−1.5 to 0 eV": 0.37, "−0.3 to 0 eV": 0.043, "0 to 0.3 eV": 0.031, "0 to 1.5 eV": 0.25}, "shares_at_the_fermi_level_percent": {"Se 4p": 46, "Sn 5p": 23, "Sn 5s": 15, "Ag 4d": 5, "the rest": 12}, "states_at_the_fermi_level_per_eV_per_atom_of_its_element": {"Ag 4d": 0.003, "Sn 5s": 0.017, "Sn 5p": 0.025, "Se 4p": 0.025}}, "structure": {"cell": {"a": 8.434, "b": 12.819, "c": 5.912, "beta": 130.03}, "sites": [["Ag", "8f", 0.1839, 0.0373, 0.0605], ["Sn", "4e", 0, 0.3623, 0.25], ["Se", "4e", 0, 0.1395, 0.25], ["Se", "4e", 0, 0.6464, 0.25]], "relaxed_in": "r²SCAN+rVV10", "starting_structure": "a calculated one from the Alexandria database"}, "ground_state": {"method": "r²SCAN+rVV10", "program": "our DFT code", "energy_above_hull_meV_per_atom": 164, "magnetic_order": "none"}, "notes_on_the_results": {"notes": ["Part of Sn 5p lies far down, among the s bands, which pull its lower mark down to −11.2 eV, and can pull its centre too, which comes out at −4.29 eV, so neither is given as a value.", "Within 1.5 eV of the Fermi level the density of states, per eV and atom and averaged over about 0.1 eV, is highest (0.89) at the lower end of that range. Within 1.5 eV of the Fermi level it is lowest (0.014) at +0.05 eV."]}, "run_times": {"this_property": ["Our DFT code, r²SCAN+rVV10 single point with density of states (10 atoms, 7×7×7 k-mesh, 12×12×12 k-mesh for the density of states): 76 s on 16 vCPUs (Intel Xeon)."]}}